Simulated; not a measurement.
{"formula": "Na4Sm3BiSe8", "space_group": "R-3m", "property": "refractive index and optical absorption", "method": {"name": "r²SCAN+rVV10 by independent particles, moved to HSE06's gap, without excitons, local fields, phonons or spin–orbit coupling", "program": "our DFT code", "known_error": "We have no test with 4f electrons held in the core, and in our tests on 54 other crystals with direct gaps over 1.2 eV, it missed the refractive index measured below the gap by 3% on average."}, "notes": ["If p, d or f levels of Bi form a band edge, spin–orbit coupling mixes them, which can brighten a weak or forbidden transition, though not one that parity forbids, and can shrink the spread between polarisations. The 4f electrons of Sm are held in the core, so every transition from or to them is missing, and the real crystal can absorb light below these onsets.", "The onsets share the error of HSE06's gap. In our tests on 56 compounds of Tl, Pb or Bi, HSE06 without spin–orbit coupling missed the measured gap by 0.5 eV on average, and was usually too wide.", "The remaining notes are on the crystal's structure and ground state.", "Sm is calculated as trivalent, with its 4f electrons held in the core, so their moment and levels are left out. Its PAW file is pslibrary's, regenerated with an added f projector that was set by agreement with VASP.", "Sm's empty 4f level may really lie below the conduction band, and narrow the gap.", "Without spin–orbit coupling, the gap in r²SCAN+rVV10 of a compound of Pb, Bi or Po can be far wider than the real one, as it is in PbTe and Bi₂Te₃.", "With spin–orbit coupling a gap in r²SCAN+rVV10 is usually too narrow, so it needn't be nearer the real one than the gap without.", "The ground state's values with spin–orbit coupling are our DFT code's without it, plus the changes that VASP finds in r²SCAN, since our DFT code can't add it with our PAW files that hold 4f electrons in the core."], "caution": "Some of these results are doubtful; see the notes after them.", "values": {"refractive_index_at_long_wavelengths": 2.54, "electronic_permittivity": 6.46, "refractive_index_at_589_nm": 2.76, "refractive_index_at_589_nm_by_polarisation": {"across c": 2.83, "along c": 2.6}, "birefringence_at_long_wavelengths": 0.164, "birefringence_at_589_nm": 0.231, "abbe_number": 8.7, "onset_of_direct_absorption_at_1_per_μm_eV": 2.97, "onset_above_band_gap_eV": 0.21, "onset_of_direct_absorption_at_10_per_μm_eV": 3.4, "direct_absorption_at_589_nm_per_μm": 0, "efficiency_of_an_ideal_solar_cell_0.5_μm_thick_by_direct_absorption_percent": 4.5}, "structure": {"cell": {"a": 8.384, "c": 20.666}, "sites": [["Na", "3a", 0, 0, 0], ["Na", "9e", 0.5, 0, 0], ["Sm", "9d", 0.5, 0, 0.5], ["Bi", "3b", 0, 0, 0.5], ["Se", "6c", 0, 0, 0.2456], ["Se", "18h", 0.166, 0.834, 0.087]], "relaxed_in": "r²SCAN+rVV10", "starting_structure": "a calculated one from the Alexandria database"}, "ground_state": {"method": "r²SCAN+rVV10", "program": "our DFT code", "energy_above_hull_meV_per_atom": 2, "magnetic_order_without_4f_moments": "none"}, "notes_on_the_results": {"notes": ["Every transition is moved up by 0.47 eV, which makes the least direct gap 2.92 eV, as in HSE06. The band gap in HSE06 is 2.76 eV, and without phonons nothing is absorbed between the two. The calculated cell is nearly 4 copies of a smaller one, whose bands it folds together, so the least direct gap here may be an indirect gap of that smaller cell.", "The transition across r²SCAN+rVV10's least direct gap, at Γ in this cell's folded zone, is weak: its Kane energy 2|p|²/m is 0.74 eV, as a mean over polarisations (1.1 across c and 0.09 along c). Several states lie at each end, and the Kane energy is summed over those at one end. The first transition at that point whose mean Kane energy is 1 eV or more lies 0.75 eV higher.", "Some polarisation reaches 1 per μm at 2.94 eV, and at 3.13 eV all of them do, a spread of 0.19 eV. By axis, it is first reached at 2.94 eV across c and 3.13 eV along c.", "Up to 10 eV, the mean ε₂, smoothed by 0.1 eV, has peaks of 12 at 4.5 eV and 8.5 at 6.5 eV.", "Sunlight (AM1.5G) offers 3.4 mA/cm² above the band gap of 2.76 eV, of which a film 500 nm thick on a mirror, with no reflection at its front, absorbs 2.0 by direct transitions. With only the radiative loss of a perfect absorber with that gap, a film's efficiency would be 4.5%.", "Spin–orbit coupling, which is left out, narrows the band gap by an estimated 0.21 eV, and may move the onsets by as much. The Abbe number would be lower, with the edge so near to blue light.", "The remaining notes are on the crystal's structure and ground state.", "The ground state's band edges weren't searched for again with spin–orbit coupling, so its gap with that may be too wide."]}, "run_times": {"this_property": ["Our DFT code, HSE06 single point with band energies (16 atoms, 3×3×3 k-mesh, bands at 3 k-points): 3.6 min on 16 vCPUs (Intel Xeon).", "Our DFT code, r²SCAN+rVV10 single point with independent-particle optics (16 atoms, 50 k-points, 197 bands, k·p interpolation between the k-points): 55 s on 4 vCPUs (AMD EPYC).", "Our DFT code, r²SCAN+rVV10 single point with independent-particle optics (16 atoms, 50 k-points, 1 k-point for the optics, 44 empty bands): 30 s on 4 vCPUs (AMD EPYC).", "Together these used 63 vCPU-minutes."]}}